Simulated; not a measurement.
{"formula": "WMoSe4", "space_group": "P-6m2", "property": "second-order optical susceptibility", "method": {"name": "r²SCAN perturbation theory to third order, for the electrons at low frequency with the ions held, on the structure from r²SCAN+rVV10", "program": "The DFT code, with our own scripts for the figures over directions", "known_error": "In our tests on CdTe, ZnGeP₂, GaAs and ZnO, whose gaps in r²SCAN are under 1.5 eV, the largest entries were 1.2, 1.2, 1.35 and 3.2 times those measured with infrared light (ZnO's by Zu et al., arXiv:2304.14532), and a smaller entry was far rougher."}, "notes": ["The response has local fields but no excitons, and keeps r²SCAN's own gap, which is about 1.2 eV on its k-mesh, though a mesh can miss the band edges.", "d is half of χ⁽²⁾, in Voigt's notation with x along a and z along c. Symmetry, and Kleinman's at low frequency, gives the entries that aren't listed, and all change sign in the inverted crystal.", "A powder's d is Kurtz and Perry's root mean square over orientations, which ignores phase matching. The largest d is a size, without its sign.", "A direction in square brackets is a lattice vector's.", "The values leave out spin–orbit coupling."], "caution": "The crystal's structure or ground state is in some doubt; see the notes after the results.", "values": {"powder_d_pm_per_V": 6.64, "largest_d_with_pump_and_harmonic_polarised_alike_pm_per_V": 9.63, "light_polarised_for_that_d": "along [1 −1 0]", "d_pm_per_V": {"d22": -9.63}, "refractive_indices_for_light_polarised": {"across c": 3.897, "along c": 2.56}, "miller_ratio_pm_per_V": 0.005}, "structure": {"cell": {"a": 3.305, "c": 13.125}, "sites": [["W", "1a", 0, 0, 0], ["Mo", "1d", "1/3", "2/3", 0.5], ["Se", "2h", "1/3", "2/3", 0.1267], ["Se", "2i", "2/3", "1/3", 0.3737]], "relaxed_in": "r²SCAN+rVV10", "starting_structure": "a calculated one from the Open Quantum Materials Database"}, "ground_state": {"method": "r²SCAN+rVV10", "program": "dft", "energy_above_hull_meV_per_atom": 3, "magnetic_order": "none"}, "notes_on_the_results": {"notes": ["Miller's ratio is the powder's d over the cube of the mean linear susceptibility. The run bounds its own numerical error at 0.04 pm/V in an entry of d.", "The remaining notes are on the crystal's structure and ground state.", "The crystal's relaxation began in space group Amm2 with 6 atoms in the primitive cell, and ended within 0.03 Å of the higher symmetry of space group P-6m2.", "At its size, the gap in r²SCAN+rVV10 is typically 20 to 40% too narrow, by our tests, and can be under half the real one."]}, "run_times": {"this_property": ["r²SCAN DFPT Raman tensors and χ⁽²⁾ with their ground state (6 atoms, 98 k-points, 363-point k-mesh for the density and further k-points of its own for the field's response): 2.7 min on 16 vCPUs (AMD EPYC)."]}}